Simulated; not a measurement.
{"material": "amorphous Ga₄₃Sn₄₂Zn₉Al₆ oxide", "nominal_atomic_percent": {"Al": 2.25, "Ga": 16.14, "O": 62.48, "Sn": 15.76, "Zn": 3.38}, "how_its_cells_were_made": "The learned potential PET-MAD-S 1.6 cooled 6 melts of about 98 atoms (starting temperature 3300 to 3600 K) at 72 to 80 K/ps, with its pressure corrected to DFT's, to 45% of their starting temperature, and then to 300 K in a few ps. VASP, in r²SCAN+rVV10 without spin, then relaxed each glass's atoms and volume at 0 K. Springs kept the hot anions from pairing. So fast a quench leaves more disorder than a real glass has, and the composition may really crystallise or unmix.", "cell": "Number 2 of 6. One cell's values scatter about the glass's.", "atoms_in_the_cell": {"Al": 2, "Ga": 16, "O": 61, "Sn": 15, "Zn": 4}, "structure": {"method": "A learned potential's quench, last relaxed in r²SCAN+rVV10 by our DFT code.", "cubic_cell_side_angstrom": 10.612, "positions_angstrom": {"Al": [[8.16, 7.44, 6.13], [1.34, 4.13, 9.55]], "Ga": [[10.35, 6.13, 1.18], [10.45, 5.52, 7.11], [2.17, 10.44, 6.25], [7.29, 6.34, 0.98], [2.29, 1.92, 3.84], [5.51, 8.7, 7.73], [8.59, 5.0, 9.07], [8.87, 8.48, 3.47], [4.98, 0.52, 2.42], [3.08, 2.01, 8.53], [1.44, 9.57, 3.07], [2.54, 7.02, 2.0], [3.77, 3.85, 1.65], [5.32, 0.8, 7.35], [8.24, 3.36, 6.29], [5.74, 3.53, 9.51]], "O": [[6.69, 7.4, 7.36], [5.19, 5.14, 8.79], [7.79, 1.29, 10.56], [7.53, 3.77, 10.05], [0.87, 7.77, 8.73], [9.45, 6.86, 4.79], [4.03, 7.85, 8.54], [0.7, 7.49, 1.92], [4.03, 6.42, 6.21], [7.41, 4.37, 7.57], [9.02, 6.52, 7.72], [9.18, 2.42, 2.12], [9.3, 8.77, 6.79], [3.48, 5.59, 1.15], [2.55, 0.39, 9.55], [8.43, 10.0, 2.27], [0.56, 0.64, 6.61], [5.69, 10.05, 0.94], [10.35, 4.53, 8.67], [5.31, 10.12, 8.9], [2.49, 5.62, 8.95], [0.31, 2.42, 10.4], [2.35, 8.65, 6.18], [4.99, 2.23, 8.51], [5.02, 9.54, 6.18], [9.19, 2.14, 7.32], [0.74, 0.32, 1.92], [10.38, 9.49, 3.89], [8.53, 0.66, 4.91], [7.15, 6.05, 5.34], [5.4, 9.84, 3.63], [5.87, 6.98, 0.16], [4.13, 1.79, 3.56], [7.15, 10.47, 7.15], [5.3, 3.21, 0.71], [4.53, 4.36, 3.35], [2.3, 0.1, 4.38], [1.65, 3.07, 7.92], [7.62, 8.62, 4.83], [2.88, 8.47, 3.1], [7.23, 4.75, 2.09], [1.36, 5.95, 6.24], [2.29, 3.27, 5.2], [9.63, 10.43, 8.83], [4.96, 4.04, 5.89], [2.25, 5.87, 3.59], [8.25, 8.45, 10.15], [6.49, 1.73, 2.73], [3.41, 0.94, 7.01], [8.14, 7.1, 2.47], [7.61, 3.55, 4.57], [2.81, 3.06, 10.18], [2.15, 2.84, 2.15], [10.04, 5.1, 2.84], [0.35, 2.03, 4.22], [3.21, 8.03, 0.39], [8.88, 6.03, 0.02], [9.92, 4.2, 5.88], [6.02, 1.56, 5.71], [0.85, 4.86, 0.53], [3.42, 0.34, 1.36]], "Sn": [[9.69, 0.79, 3.21], [7.58, 10.02, 0.45], [8.25, 5.4, 3.76], [9.16, 0.15, 6.85], [3.34, 4.97, 4.97], [5.65, 2.91, 4.29], [5.85, 5.58, 6.87], [3.99, 9.75, 10.39], [1.87, 1.44, 0.58], [0.61, 2.65, 6.24], [4.1, 6.39, 10.03], [2.39, 7.16, 7.52], [6.65, 10.32, 5.08], [9.65, 8.39, 8.74], [7.36, 2.86, 1.3]], "Zn": [[0.55, 6.31, 4.19], [9.46, 1.64, 9.52], [3.88, 8.96, 4.66], [0.18, 3.52, 1.83]]}}, "density": {"method": "The volume that VASP's r²SCAN+rVV10 gave after the learned potential's quench.", "known_error": "It was 4% from the measured density (root mean square) in 45 oxide glasses and dense films.", "g_per_cm3": 5.82}, "thermal_conductivity": {"method": "Calculated by the harmonic theory of Allen and Feldman, in r²SCAN+rVV10 without spin, by our plane-wave PAW DFT code. That relaxed the cell's atoms again at its volume, to 0.003 eV/Å, and found its force constants by perturbation theory, at 500 eV and Γ. They were interpolated to 4×4×4 wavevectors, with the long-ranged forces of the Born charges. A mode's diffusivity sums its couplings to the others by the heat flux, and we gave that sum's delta function a Gaussian's standard deviation of 1.1 meV, which is four spacings of the lower half of the modes. The modes have Bose–Einstein statistics, and the structure is frozen at every temperature. Anharmonicity, the long free paths of sound waves, any electrons' heat and a film's interfaces are left out.", "known_error": "It usually reads low, and it failed its check on films. For about 55 bulk oxide glasses at room temperature, it gave a median 0.8 of the measured value, and 0.65 to 1.1 for eight in ten. About a quarter of those were measured as diffusivities, which we multiplied by our own heat capacities. For 19 oxide and nitride films the median was 0.8 too, but that range was 0.5 to 1.6, and it predicted the changes between one laboratory's films no better than assuming none. In–Zn and In–Ga–Zn oxides read 0.45 to 0.75, and no oxide of Hf or Zr could be checked. Other temperatures are nearly unchecked, and the cold values can be much lower still, as Si₃N₄'s was at 100 K.", "at_300_k_w_per_m_k": 0.844, "along_x_y_and_z_at_300_k_w_per_m_k": [0.848, 0.832, 0.853], "by_temperature_w_per_m_k": {"100 K": 0.448, "150 K": 0.604, "200 K": 0.712, "250 K": 0.789, "300 K": 0.844, "400 K": 0.912, "500 K": 0.95, "600 K": 0.973}}, "dielectric_response": {"method": "Perturbation theory in r²SCAN+rVV10 by our DFT code, on a shifted 2×2×2 mesh, with the ions' part from the harmonic modes at Γ. One soft mode can dominate that part in a cell.", "known_error": "These weren't themselves checked against measurements. In 356 oxide cells both constants were a median 2% above those of a method in VASP, whose static constant erred by about 25% against measured oxides. That one was 1.6 to 1.8 times too high for five of nine films with much La or Zr, and only 0.4 to 0.6 of the four highest measured constants, those of Nb₂O₅, SrTa₂O₆, LaLuO₃ and a bismuth borate.", "electronic_dielectric_constant": 3.88, "static_dielectric_constant": 13.1, "mean_born_charges_e": {"Al": 3.17, "Ga": 3.02, "O": -2.03, "Sn": 4.01, "Zn": 2.2}}, "run_times": ["r²SCAN+rVV10 relaxation, perturbation theory with a field and Allen–Feldman sums in our DFT code (98 atoms): 528 s on 16 vCPUs (AMD EPYC)."]}